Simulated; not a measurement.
{"film": "Ir", "face": "Ir(111)", "precursor": "Ir(cod)Cp", "co_reactants": ["H2O"], "abbreviations": {"cod": "1,5-cyclooctadiene, C8H12", "CpH": "cyclopentadiene, C5H6", "Cp": "cyclopentadienyl, C5H5"}, "about": "A calculated cycle of thermal atomic layer deposition (ALD), in growth on one face of the film itself, so it says nothing of nucleation on another material. Its values are calculated, and use a measurement only where they say so. The precursor and the process may never have been tried, and volatility wasn't calculated. * marks an adsorbed species, (g) a gas and (s) a solid. Formulas show which atoms are joined, and no multiple bonds.", "caveat": "In rev-vdW-DF2's tests of this slab with Cl, CO and an adatom, a finer k-mesh than the energies' moved an energy of adsorption by up to 0.02 eV (1.0%), a wider cell (where the site was the same) by 0.05 eV (2.3%), and more held layers by 0.06 eV (2.9%), where the percentages are of those energies' mean size.", "series": ["Thermal ALD on Ir(111) with H2O, in which the metal's precursor changes", "Thermal ALD on Ir(111) from Ir(cod)Cp, in which the co-reactant changes", "Thermal ALD from Ir(cod)Cp and H2O, in which the film or its face changes"], "conditions": "Ir(cod)Cp at 10 Pa for 2 s, then H2O at 100 Pa for 10 s, each followed by 5 s in vacuum.", "method": {"slab": "The slab was cut from the crystal at rev-vdW-DF2's lattice (a = 3.859 Å), and is 11.1 Å thick, with its lowest 67% of atoms held.", "dft": "Plane-wave PAW DFT in our DFT code. Each adsorbed fragment and each step was calculated alone on a slab about 11 to 14 Å wide. Learned potentials proposed poses and paths, and rev-vdW-DF2 gave the structures and the adsorbates' harmonic vibrations. r²SCAN+rVV10, optB88-vdW and RPBE are single points on those. optB88-vdW is close kin to rev-vdW-DF2, so their agreement shows little. RPBE has no dispersion, and can leave a molecule unbound on those structures, which acts as a false barrier to its landing, so its kinetics means little for bulky precursors.", "network": "The steps were listed by rule: the loss of each ligand, the scissions of small fragments, chosen transfers of H and of ligands, and the ways to volatile products. A step outside that list may be faster. A metal complex or silane that any of our cycles doses is taken only in the pose in which it lands, even where a step makes it on the face. Some have a form that is lower by 0.2 to about 2 eV, so such a step can be far too slow. A larger ligand breaks down only by the one or two routes that a rough search with the learned potential PET-MAD found easiest, and takes H in one order. That choice matters: for one Ru precursor, adding other cycles' carbon fragments cut the growth 7 to 600 times, and the precursor's own deposition thousands of times.", "rates": "Harmonic transition-state theory, on the adsorbates' own modes less a saddle's lowest, with those under 50 cm⁻¹ raised to that, and ideal gases with their full entropy. There's no tunnelling, and equivalent paths count once. Diffusion and a molecule's landing in its adsorbed state are assumed to have no barrier. An atom joins or leaves a solid, with no barrier, as a bare adatom. On a flat face a lone one usually lies well above the solid, so the last ligand may leave more easily at a real step or island. A metal atom can also do so with one of the face's O, as at a kink, and in a further run with one halogen. Either can give etching, which may or may not be real. Where DFT's layers of a compound film's own elements, or of Al or Zn, gather into islands, atoms also pass straight between those and the solids, which can speed etching as well as growth, though a step's values are a lone adatom's. Other atoms first have to leave theirs.", "simulation": "Our own mean-field rate equations, with 15 sites a nm² and nothing fitted to measurements, ran from the clean face for up to 100 cycles. Residues can go on building up for thousands, so even a growth that isn't marked as still changing may later fall, or stop. By-products never return, one with a metal, Si or B but no C or H leaves no faster than its vapour pressure in that functional allows (where it isn't also a reactant, and the calculated solids and 100 Pa of O2 can make it up; RPBE's is often many powers of ten above the others', and can give false etching), and the face keeps its structure. In a cycle, residues stay on top and block the face, and a solid that their chemical potentials favour is only noted. The precursor was also run by itself, on the steps that all its cycles on this face share, and once more with its metal's carbides, nitrides, oxides and phosphides free to grow and one atomic layer of the film within reach. Any carbon of its own can also become graphite, with no barrier, in a third such run, and in no other. In those three its own O, and its N except on a nitride, are crowded as its other fragments are. No other solid has a surface of its own, so the model can miss the growth of an oxide that ends a real window. The cycles ended sooner only where they repeated exactly, or were very slow to integrate. Any others are marked as still changing if their deposit varied by over 5% plus 0.005 atoms a nm² in the last 30, unless they swing. A swing's mean can depend on the time steps. Bare foreign adatoms that are under 1e-20 a site name no solid, unless the face also holds islands of them, or bare carbon chains.", "crowding": "A fragment's binding weakens as in DFT's layers of it, or of one with the same two or more atoms other than H, and steeply beyond the densest, which a small cell can make too sharp for a large ligand. Any other, and NH3, is raised by the layer's spreading pressure times its van der Waals footprint, and if it's volatile by at most its binding. Any attraction in DFT's layers is left out, unless single atoms gather into islands. A gas with a calculated vapour pressure counts as volatile above 1e-4 Pa, a sharp switch that can itself start or stop the growth. Only this cycle's own layers lend their curves, so another cycle on this face may crowd the same fragment differently. A molecule that may lie on top of the layer takes almost no room, so one that evaporates slowly can pile up past a layer. A metal complex's saddle is raised as its reactants are, and any other by the mean of its two sides. There are no hydrogen bonds between unlike species, so NH3 and H2O are hindered too much. In 5678 of our rev-vdW-DF2 calculations of a fragment or a saddle in a layer of another, made after this rule was chosen, the mean rise was 0.52 eV, and 0.80 eV by this rule, whose mean error was 0.50 eV (77% of the rises' mean size). 40% of those layers were of O, CO, Cl or F, and 75% on pure metals. A full layer can jam, since a step's products need their whole size in it, which can give a false lack of growth. Growth can be very sensitive to those sizes: making one residue 7% smaller cut one cycle's a hundredfold, and giving fragments that differ only in H their own sizes, in place of one, moved some onsets by over 200 K, in several functionals alike. The model also assumes that H crowds only H, that bare metal atoms crowd only each other, that a co-reactant's own O, N, halogen, Si, B, Al or Zn species crowd only each other (but for O beside a halide or oxide precursor), and that all the rest crowd each other. In DFT's layers those groups do crowd each other. The assumption stands in for a real layer's defects and for reactions on top of it, so the groups' amounts can add up to more than a real face holds. One further run has a single group. Where a layer was calculated in two cells, and its lone fragment binds more strongly in the wider one than in the narrower, that gain is left out, as is any smaller repulsion."}, "checks_against_measurements": ["This model missed our pass mark against published processes (70% of each outcome right, and temperatures within 50 K, better than guessing their median and 75% in order). So did an earlier version, whose cases guided its changes. It ran at its own doses, on flat faces, and is fitted to no case, but wasn't built blind to any. Growth counted, self-limited or not, at any temperature that the paper tried, unless one foreign solid stayed favoured. The figures are rev-vdW-DF2's. Its new cases are too few for a pass. Of 6 processes that grew the metal, it grew it in 3, but all of those are just old cases with one more dose. In 6 that grew an oxide or a nitride, it grew no metal, but nothing else either. For 7 precursors, its temperatures of decomposition were a mean 219 K from the published ones (42% of the absolute temperature; +162 K with its sign), or 120 K (23%; +40 K) if their carbon can become graphite, against 85 K for guessing their median. Many of the published ones are only upper bounds, and one is disputed. On the old cases, which are no test of the changes, it grew the metal in 19 of the 24 that did (RPBE in 4, and rev-vdW-DF2 in 2 if every adsorbate crowds every other), and wrongly in 3 of the 11 that didn't. It was off by 78 K (16%; +58 K) in 18 lowest reported temperatures of growth, against 47 K for guessing, and by 267 K (50%; +255 K) in 8 of decomposition, or 126 K (24%; +37 K) with graphite, against 86 K. Temperatures outside 50 to 650 °C count as those ends, and without graphite 9 of the 15 precursors didn't decompose below 650 °C. Most of the processes that grew the metal burn the ligands of Ru, Rh or Ir, and none confirms the model's growth from a chloride, or of a silicide or an aluminide.", "Against the tabulated enthalpies of 26 whole reactions of 12 precursors (halides, carbonyls and RuO₄), for each molecule of precursor, the mean absolute error was 1.57 eV (47% of the mean size) in rev-vdW-DF2, 1.59 (47%) in r²SCAN+rVV10, 1.94 (57%) in optB88-vdW and 1.76 (52%) in RPBE. Every one was too far uphill in every method, so the methods' spread doesn't show this error. VASP repeated three of them in all but RPBE, and was a further 0.05 to 0.36 eV uphill (2% to 13% of the error). In rev-vdW-DF2, 93 differences between them of over 0.3 eV (5.1 on average) were 15% off, and 95% had the right sign. So rev-vdW-DF2 missed our pass mark (0.5 eV and 15%). For 3 that burn two precursors' ligands, the mean absolute error was 5.53 eV (8.9% of the mean size) in rev-vdW-DF2, 4.46 (7.1%) in r²SCAN+rVV10, 5.67 (9.1%) in optB88-vdW and 4.88 (7.8%) in RPBE. So rev-vdW-DF2 missed our pass mark (the same).", "Against 15 barriers of small molecules on Ru, Rh, Ir and NiAl, derived from measurements (three are those of functionals that match molecular beams, one of them RPBE), the mean absolute error was 0.41 eV (46% of the mean size) in rev-vdW-DF2, 0.50 (55%) in r²SCAN+rVV10, 0.35 (39%) in optB88-vdW and 0.16 (18%) in RPBE. On average rev-vdW-DF2 put the 7 from the gas 0.56 eV (77%) too low, the 5 splittings on the surface 0.29 eV (31%) too low and the 3 recombinations 0.28 eV (22%) too high. In rev-vdW-DF2, 29 differences between them of over 0.2 eV (0.87 on average) were 58% off, and 86% had the right sign. So rev-vdW-DF2 missed our pass mark (0.2 eV and 25%, with differences under 50% off and 85% right in sign). RPBE met it. Trends between faces are barely tested. No measured case had a halogen, a precursor or a large ligand, or was on Mo or a silicide.", "Against 9 binding energies of H, O and small molecules on Ru, Rh and Ir, derived from measurements, the mean absolute error was 0.33 eV (29% of the mean size) in rev-vdW-DF2, 0.49 (43%) in r²SCAN+rVV10, 0.33 (29%) in optB88-vdW and 0.29 (25%) in RPBE. In rev-vdW-DF2, all of them were too strong. RPBE's error is mostly that of NH₃ and two alkanes, which it binds too weakly or not at all. In rev-vdW-DF2, 7 differences between them of over 0.2 eV (0.61 on average) were 25% off, and 100% had the right sign. So rev-vdW-DF2 missed our pass mark (0.2 eV and 25%, with differences under 50% off and 85% right in sign). Trends between faces are barely tested. No measured case had a halogen, a precursor or a large ligand, or was on Mo or a compound."], "this_network": {"fragments": 82, "steps": {"with a saddle": 111, "with no saddle on their lowest proposed path": 1, "with an estimated top": 3}, "layers": 13}, "how_steps_are_given": "Each functional's list is the reaction energy and the barrier (electronic, in eV), and log10 of the rate constant per second at 200, 300 and 400 °C. All are for the bare face, and count from reactants that lie apart, so crowding changes them. A rate is the constant times each reactant's coverage, and a landing's is for one site at its dose's pressure. The bonds and the prefactor are rev-vdW-DF2's, and the prefactor goes with the electronic barrier at 300 °C. The lists of fastest steps rank only scissions, chosen transfers and desorption, and not additions or most other reverse steps, which may be faster.", "cycle": {"simulation": "rev-vdW-DF2's at 450 °C", "outcome": "self-limited growth", "its last cycle's balance for each Ir atom, to two figures, without traces but with side reactions, which an endless supply of gas can make huge": "Ir(cod)Cp(g) + 26 H2O(g) → Ir(s) + 12 CO2(g) + 0.51 CO(g) + 34 H2(g) + 0.1 O2(g)", "route": "One closed route along that cycle's net flows, for one unit of Ir. Others run beside it, so its net reaction needn't be the balance.", "net": {"reaction": "Ir(cod)Cp(g) + 26 H2O(g) → Ir(s) + 13 CO2(g) + 69/2 H2(g)", "electronic energy, and free energy at 200, 300 and 400 °C with each gas at 1 bar, in eV": {"rev-vdW-DF2": [11.45, -5.3, -7.52, -9.83], "r²SCAN+rVV10": [14.17, -2.57, -4.79, -7.11], "optB88-vdW": [10.01, -6.74, -8.95, -11.27], "RPBE": [10.06, -6.68, -8.9, -11.21]}, "agreement": "The functionals agree on the sign at 300 °C, where they differ by up to 4.16 eV, or 55% of its mean size.", "by_other_methods": {"about": "Enthalpy at 298 K, partly from measurement. The gases and the solid's free atoms are in each method, in Gaussians, with rev-vdW-DF2's vibrations. The atoms condense by their elements' measured enthalpies of sublimation (CRC Handbook, 2000), and a compound forms from its elements in rev-vdW-DF2. It has no spin–orbit coupling, whose lowering of a heavy atom would put deposition further downhill. No rate or simulation uses it. Against the tabulated enthalpies of 12 reductions of gaseous halides and oxides by H₂, the mean absolute error was 0.46 eV (20% of the mean size) in ωB97M-V, 0.55 (23%) in ωB97M(2) and 0.35 (15%) in CCSD(T). So ωB97M-V missed our pass mark (0.5 eV and 15%). On the 26 reactions by which the slabs' methods were checked, the mean absolute error was 0.72 eV (21% of the mean size) in ωB97M-V, 0.85 (25%) in ωB97M(2) and 0.32 (9.4%) in CCSD(T). On the 3 that burn ligands, the mean absolute error was 1.68 eV (2.7% of the mean size) in ωB97M-V, 1.68 (2.7%) in ωB97M(2) and 0.32 (2.1%) in CCSD(T) (on the 1 that gave a value). No scored case had Rh or Ir.", "enthalpy_at_25_°C_eV": {"CCSD(T)": 10.9, "ωB97M-V": 10.71, "ωB97M(2)": 10.52}}}, "doses": [{"dose": "Ir(cod)Cp", "sum": "Ir(cod)Cp(g) → Ir(s) + CCHCHCHC* + 2 CCHCHC* + 5 H2(g)", "steps": [{"step": "Ir(cod)Cp(g) → Ir(cod)(Cp)*", "rev-vdW-DF2": [-1.22, 0.0, 3.6, 3.6, 3.5], "r²SCAN+rVV10": [-1.56, 0.0, 3.6, 3.6, 3.5], "optB88-vdW": [-1.28, 0.0, 3.6, 3.6, 3.5], "RPBE": [0.5, 0.5, -6.6, -5.7, -4.9]}, {"step": "Ir(cod)(Cp)* → Ir(cyclo[CCHCHCHCH])(cod)* + H*", "rev-vdW-DF2": [-2.82, 0.0, 12.9, 12.8, 12.8], "r²SCAN+rVV10": [-3.14, 0.0, 13.0, 12.9, 12.9], "optB88-vdW": [-2.65, 0.01, 12.8, 12.8, 12.8], "RPBE": [-1.84, 0.04, 12.5, 12.5, 12.6], "bonds_at_the_saddle": "C–H 1.34 Å", "log10_prefactor": 12.9}, {"step": "Ir(cyclo[CCHCHCHCH])(cod)* → Ir(cod)* + cyclo[CCHCHCHCH]*", "rev-vdW-DF2": [0.53, 0.65, 6.7, 7.9, 8.7], "r²SCAN+rVV10": [0.52, 0.68, 6.4, 7.7, 8.5], "optB88-vdW": [0.52, 0.54, 7.9, 8.8, 9.5], "RPBE": [0.31, 0.46, 8.7, 9.6, 10.1], "bonds_at_the_saddle": "Ir–C 2.81 Å", "log10_prefactor": 13.6}, {"step": "Ir(cod)* → Ir(cyclo[CCH2CH2CHCHCH2CH2CH])* + H*", "rev-vdW-DF2": [-0.17, 0.68, 6.3, 7.3, 8.0], "r²SCAN+rVV10": [-0.32, 0.57, 7.5, 8.2, 8.8], "optB88-vdW": [-0.05, 0.84, 4.6, 5.8, 6.7], "RPBE": [0.31, 1.16, 1.1, 3.0, 4.3], "bonds_at_the_saddle": "C–H 1.44 Å", "log10_prefactor": 13.2}, {"step": "Ir(cyclo[CCH2CH2CHCHCH2CH2CH])* → Ir* + cyclo[CCH2CH2CHCHCH2CH2CH]*", "note": "Its top is the highest of several saddles.", "rev-vdW-DF2": [1.13, 1.83, -5.1, -1.8, 0.5], "r²SCAN+rVV10": [1.2, 1.95, -6.4, -2.9, -0.4], "optB88-vdW": [1.15, 1.72, -4.0, -0.9, 1.3], "RPBE": [1.54, 1.99, -6.8, -3.2, -0.7], "bonds_at_the_saddle": "Ir–C 2.68 Å", "log10_prefactor": 14.2}, {"step": "cyclo[CCH2CH2CHCHCH2CH2CH]* → cyclo[CCH2CH2CHCCH2CH2CH]* + H*", "rev-vdW-DF2": [-0.47, 0.14, 12.6, 12.7, 12.7], "r²SCAN+rVV10": [-0.57, 0.07, 13.0, 13.1, 13.1], "optB88-vdW": [-0.37, 0.25, 11.4, 11.7, 11.8], "RPBE": [-0.28, 0.3, 10.9, 11.2, 11.5], "bonds_at_the_saddle": "C–H 1.40 Å", "log10_prefactor": 13.9}, {"step": "cyclo[CCH2CH2CHCCH2CH2CH]* → cyclo[CCH2CH2CHCCHCH2CH]* + H*", "rev-vdW-DF2": [-0.38, 0.32, 10.5, 11.0, 11.3], "r²SCAN+rVV10": [-0.43, 0.3, 10.7, 11.1, 11.4], "optB88-vdW": [-0.33, 0.41, 9.6, 10.2, 10.7], "RPBE": [-0.3, 0.4, 9.7, 10.3, 10.7], "bonds_at_the_saddle": "C–H 1.51 Å", "log10_prefactor": 13.8}, {"step": "cyclo[CCH2CH2CHCCHCH2CH]* → cyclo[CCCH2CH2CCHCH2CH]* + H*", "rev-vdW-DF2": [-0.29, 0.32, 10.6, 11.1, 11.4], "r²SCAN+rVV10": [-0.42, 0.21, 11.7, 12.0, 12.2], "optB88-vdW": [-0.24, 0.41, 9.7, 10.3, 10.8], "RPBE": [-0.27, 10.2, 10.8, 11.2], "bonds_at_the_saddle": "C–H 1.46 Å", "log10_prefactor": 13.9}, {"step": "cyclo[CCCH2CH2CCHCH2CH]* → cyclo[CCCH2CH2CCCH2CH]* + H*", "rev-vdW-DF2": [-0.07, 0.69, 6.9, 8.0, 8.8], "r²SCAN+rVV10": [-0.18, 0.62, 7.6, 8.6, 9.3], "optB88-vdW": [-0.02, 0.77, 6.0, 7.3, 8.2], "RPBE": [-0.04, 0.74, 6.3, 7.5, 8.4], "bonds_at_the_saddle": "C–H 1.39 Å", "log10_prefactor": 14.0}, {"step": "cyclo[CCCH2CH2CCCH2CH]* → CCH2CH2CCCH2CHC*", "rev-vdW-DF2": [-0.8, 1.03, 2.8, 4.6, 5.9], "r²SCAN+rVV10": [-0.93, 1.01, 2.9, 4.7, 6.0], "optB88-vdW": [-0.78, 1.07, 2.3, 4.3, 5.6], "RPBE": [-0.93, 1.03, 2.8, 4.6, 5.9], "bonds_at_the_saddle": "C–C 1.93 Å", "log10_prefactor": 13.6}, {"step": "CCH2CH2CCCH2CHC* → CCH2CH2CCCHCHC* + H*", "rev-vdW-DF2": [0.07, 1.09, 3.6, 5.4, 6.6], "r²SCAN+rVV10": [0.11, 1.2, 2.4, 4.3, 5.7], "optB88-vdW": [0.02, 1.11, 3.4, 5.1, 6.4], "RPBE": [0.02, 1.12, 3.2, 5.0, 6.3], "bonds_at_the_saddle": "C–H 1.46 Å", "log10_prefactor": 14.9}, {"step": "CCH2CH2CCCHCHC* → CCH2CH2C* + CCHCHC*", "rev-vdW-DF2": [-0.35, 1.54, -2.4, 0.3, 2.3], "r²SCAN+rVV10": [-0.51, 1.61, -3.2, -0.3, 1.7], "optB88-vdW": [-0.17, 1.6, -3.1, -0.3, 1.8], "RPBE": [-0.23, 1.59, -3.0, -0.1, 1.9], "bonds_at_the_saddle": "C–C 1.94 Å", "log10_prefactor": 13.9}, {"step": "cyclo[CCHCHCHCH]* → CHCHCHCHC*", "rev-vdW-DF2": [-0.77, 0.88, 4.1, 5.6, 6.8], "r²SCAN+rVV10": [-0.87, 0.86, 4.3, 5.9, 7.0], "optB88-vdW": [-0.73, 0.92, 3.6, 5.3, 6.5], "RPBE": [-0.75, 0.9, 3.9, 5.5, 6.7], "bonds_at_the_saddle": "C–C 2.00 Å", "log10_prefactor": 13.4}, {"step": "CHCHCHCHC* → CCHCHCHC* + H*", "rev-vdW-DF2": [-0.17, 0.52, 9.1, 9.9, 10.5], "r²SCAN+rVV10": [-0.21, 0.49, 9.4, 10.2, 10.7], "optB88-vdW": [-0.2, 0.55, 8.8, 9.7, 10.3], "RPBE": [-0.25, 0.49, 9.4, 10.1, 10.7], "bonds_at_the_saddle": "C–H 1.32 Å", "log10_prefactor": 14.4}, {"step": "CCH2CH2C* → CCH2CHC* + H*", "rev-vdW-DF2": [0.28, 0.99, 3.7, 5.4, 6.5], "r²SCAN+rVV10": [0.16, 0.93, 4.4, 5.9, 6.9], "optB88-vdW": [0.35, 1.08, 2.8, 4.6, 5.9], "RPBE": [0.43, 1.15, 2.1, 4.0, 5.3], "bonds_at_the_saddle": "C–H 1.63 Å", "log10_prefactor": 14.1}, {"step": "CCH2CHC* → CCHCHC* + H*", "rev-vdW-DF2": [-0.14, 0.8, 5.8, 7.1, 8.0], "r²SCAN+rVV10": [-0.23, 0.75, 6.4, 7.6, 8.4], "optB88-vdW": [-0.08, 0.9, 4.8, 6.2, 7.3], "RPBE": [-0.02, 0.93, 4.5, 6.0, 7.0], "bonds_at_the_saddle": "C–H 1.47 Å", "log10_prefactor": 14.1}, {"step": "2 H* → H2*", "times": "5", "rev-vdW-DF2": [0.96, 1.01, 4.0, 6.0, 7.3], "r²SCAN+rVV10": [1.18, 1.19, 2.2, 4.4, 6.0], "optB88-vdW": [0.88, 0.95, 4.7, 6.5, 7.8], "RPBE": [0.77, 0.93, 4.9, 6.7, 7.9], "bonds_at_the_saddle": "H–H 0.76 Å", "log10_prefactor": 14.9}, {"step": "H2* → H2(g)", "times": "5", "rev-vdW-DF2": [0.05, 0.05, 11.1, 11.0, 11.0], "r²SCAN+rVV10": [0.06, 0.06, 11.0, 10.9, 10.9], "optB88-vdW": [0.06, 0.06, 11.0, 10.9, 10.9], "RPBE": [-0.02, 0.0, 11.8, 11.6, 11.5], "log10_prefactor": 11.4}, {"step": "Ir* → Ir(s)", "reaction_energy_eV": {"rev-vdW-DF2": -1.83, "r²SCAN+rVV10": -1.93, "optB88-vdW": -1.73, "RPBE": -1.72}}]}, {"dose": "H2O", "sum": "CCHCHCHC* + 2 CCHCHC* + 26 H2O(g) → 13 CO2(g) + 59/2 H2(g)", "steps": [{"step": "CCHCHCHC* → CHCHCHC* + C*", "rev-vdW-DF2": [0.59, 1.66, -4.9, -1.9, 0.2], "r²SCAN+rVV10": [0.45, 1.64, -4.8, -1.8, 0.3], "optB88-vdW": [0.71, 1.67, -5.1, -2.1, 0.1], "RPBE": [0.73, 1.72, -5.6, -2.5, -0.3], "bonds_at_the_saddle": "C–C 2.58 Å", "log10_prefactor": 12.6}, {"step": "CHCHCHC* → CHCHC* + CH*", "rev-vdW-DF2": [-0.22, 0.89, 4.4, 6.0, 7.1], "r²SCAN+rVV10": [-0.3, 0.92, 4.0, 5.7, 6.8], "optB88-vdW": [-0.18, 0.94, 3.8, 5.5, 6.7], "RPBE": [-0.19, 0.93, 3.9, 5.6, 6.7], "bonds_at_the_saddle": "C–C 1.95 Å", "log10_prefactor": 13.7}, {"step": "CCHCHC* → CHCHC* + C*", "times": "2", "rev-vdW-DF2": [0.53, 1.65, -3.9, -0.9, 1.2], "r²SCAN+rVV10": [0.42, 1.69, -4.3, -1.3, 0.9], "optB88-vdW": [0.54, 1.65, -4.0, -0.9, 1.2], "RPBE": [0.57, 1.69, -4.3, -1.2, 0.9], "bonds_at_the_saddle": "C–C 2.13 Å", "log10_prefactor": 13.6}, {"step": "CHCHC* → CHC* + CH*", "times": "3", "rev-vdW-DF2": [0.0, 1.27, 0.6, 2.9, 4.5], "r²SCAN+rVV10": [-0.08, 1.32, 0.2, 2.5, 4.1], "optB88-vdW": [0.05, 1.3, 0.4, 2.7, 4.3], "RPBE": [0.01, 1.29, 0.5, 2.8, 4.4], "bonds_at_the_saddle": "C–C 2.00 Å", "log10_prefactor": 14.1}, {"step": "H2O(g) → H2O*", "times": "26", "rev-vdW-DF2": [-0.53, 0.0, 5.3, 5.2, 5.2], "r²SCAN+rVV10": [-0.7, 0.0, 5.3, 5.2, 5.2], "optB88-vdW": [-0.52, 0.0, 5.3, 5.2, 5.2], "RPBE": [-0.08, 0.0, 3.5, 3.5, 3.6]}, {"step": "CHC* → CH* + C*", "times": "3", "rev-vdW-DF2": [-0.72, 0.72, 5.1, 6.4, 7.3], "r²SCAN+rVV10": [-0.79, 0.73, 5.1, 6.4, 7.3], "optB88-vdW": [-0.68, 0.74, 5.0, 6.3, 7.2], "RPBE": [-0.65, 0.76, 4.8, 6.1, 7.1], "bonds_at_the_saddle": "C–C 2.29 Å", "log10_prefactor": 12.8}, {"step": "CH* → C* + H*", "times": "7", "rev-vdW-DF2": [0.47, 1.1, 2.6, 4.5, 5.8], "r²SCAN+rVV10": [0.37, 1.05, 3.2, 4.9, 6.2], "optB88-vdW": [0.5, 1.17, 1.9, 3.9, 5.3], "RPBE": [0.54, 1.17, 1.9, 3.9, 5.3], "bonds_at_the_saddle": "C–H 1.53 Å", "log10_prefactor": 14.2}, {"step": "2 H* → H2*", "times": "59/2", "values": "as above"}, {"step": "H2* → H2(g)", "times": "59/2", "values": "as above"}, {"step": "CO2* → CO2(g)", "times": "13", "rev-vdW-DF2": [0.17, 0.17, 12.3, 12.5, 12.6], "r²SCAN+rVV10": [0.26, 0.26, 11.4, 11.7, 11.9], "optB88-vdW": [0.22, 0.22, 11.8, 12.0, 12.2], "RPBE": [-0.1, 0.0, 13.0, 13.1, 13.1], "log10_prefactor": 14.0}, {"step": "COH* → CO* + H*", "times": "13", "rev-vdW-DF2": [-0.7, 1.08, 2.9, 4.6, 5.8], "r²SCAN+rVV10": [-0.79, 1.15, 2.1, 4.0, 5.3], "optB88-vdW": [-0.8, 1.11, 2.5, 4.3, 5.6], "RPBE": [-0.86, 1.13, 2.3, 4.1, 5.4], "bonds_at_the_saddle": "O–H 1.33 Å", "log10_prefactor": 14.1}, {"step": "CO* + O* → CO2*", "times": "13", "rev-vdW-DF2": [0.8, 1.28, -0.9, 1.5, 3.2], "r²SCAN+rVV10": [0.99, 1.42, -2.3, 0.4, 2.2], "optB88-vdW": [0.75, 1.3, -1.0, 1.4, 3.0], "RPBE": [1.35, -1.5, 1.0, 2.7], "bonds_at_the_saddle": "O–C 1.76 Å", "log10_prefactor": 12.8}, {"step": "H2O* + O* → 2 OH*", "times": "26", "rev-vdW-DF2": [0.49, 0.49, 6.8, 7.7, 8.4], "r²SCAN+rVV10": [0.47, 0.47, 7.0, 7.9, 8.5], "optB88-vdW": [0.48, 0.48, 6.8, 7.8, 8.4], "RPBE": [0.58, 0.58, 5.8, 6.9, 7.7], "bonds_at_the_saddle": "O–H 1.23 Å, H–O 1.20 Å", "log10_prefactor": 12.0}, {"step": "OH* + C* → COH*", "times": "13", "rev-vdW-DF2": [-0.81, 0.9, 3.6, 5.3, 6.5], "r²SCAN+rVV10": [-0.68, 1.03, 2.3, 4.2, 5.5], "optB88-vdW": [-0.81, 0.89, 3.7, 5.4, 6.6], "RPBE": [-1.01, 0.8, 4.7, 6.2, 7.2], "bonds_at_the_saddle": "C–O 2.12 Å", "log10_prefactor": 13.2}, {"step": "OH* → H* + O*", "times": "39", "rev-vdW-DF2": [-0.26, 0.92, 4.7, 6.2, 7.2], "r²SCAN+rVV10": [-0.29, 1.03, 3.5, 5.2, 6.4], "optB88-vdW": [-0.25, 0.96, 4.4, 5.9, 7.0], "RPBE": [-0.2, 0.97, 4.2, 5.8, 6.8], "bonds_at_the_saddle": "O–H 1.43 Å", "log10_prefactor": 14.3}]}]}, "competing_reactions": {"fastest_steps_of_each_reactant_and_ligand": {"Ir(cod)(Cp)*": [{"step": "Ir(cod)(Cp)* → Ir(cyclo[CCHCHCHCH])(cod)* + H*", "values": "as above"}, {"step": "Ir(cod)(Cp)* → Ir(cyclo[CCH2CH2CHCHCH2CH2CH])(Cp)* + H*", "rev-vdW-DF2": [-2.67, 9.7, 10.1, 10.4], "r²SCAN+rVV10": [-3.0, 0.2, 11.5, 11.6, 11.6], "optB88-vdW": [-2.5, 0.62, 7.0, 7.9, 8.5], "RPBE": [-1.42, 1.46, -2.0, 0.5, 2.2], "bonds_at_the_saddle": "C–H 1.35 Å", "log10_prefactor": 13.3}, {"step": "Ir(cod)(Cp)* → Ir(cod)Cp(g)", "rev-vdW-DF2": [1.22, 1.22, 4.9, 7.2, 8.8], "r²SCAN+rVV10": [1.56, 1.56, 1.3, 4.2, 6.2], "optB88-vdW": [1.28, 1.28, 4.2, 6.6, 8.3], "RPBE": [-0.5, 0.0, 13.0, 13.1, 13.1], "log10_prefactor": 17.9}], "H2O*": [{"step": "H2O* → H2O(g)", "rev-vdW-DF2": [0.53, 0.53, 10.0, 10.8, 11.3], "r²SCAN+rVV10": [0.7, 0.7, 8.2, 9.3, 10.1], "optB88-vdW": [0.52, 0.52, 10.1, 10.9, 11.4], "RPBE": [0.08, 0.08, 13.0, 13.1, 13.1], "log10_prefactor": 15.5}, {"step": "H2O* + O* → 2 OH*", "values": "as above"}, {"step": "H2O* → OH* + H*", "rev-vdW-DF2": [0.23, 0.79, 5.2, 6.3, 7.1], "r²SCAN+rVV10": [0.18, 0.86, 4.5, 5.7, 6.6], "optB88-vdW": [0.23, 0.81, 5.0, 6.2, 7.0], "RPBE": [0.38, 0.87, 4.4, 5.7, 6.6], "bonds_at_the_saddle": "O–H 1.48 Å", "log10_prefactor": 13.3}], "cod*": [{"step": "cod* → cyclo[CCH2CH2CHCHCH2CH2CH]* + H*", "rev-vdW-DF2": [-0.43, 0.13, 12.6, 12.6, 12.6], "r²SCAN+rVV10": [-0.46, 0.09, 13.0, 12.9, 12.9], "optB88-vdW": [-0.35, 0.25, 11.3, 11.5, 11.7], "RPBE": [-0.35, 0.22, 11.5, 11.8, 11.9], "bonds_at_the_saddle": "C–H 1.46 Å", "log10_prefactor": 13.7}, {"step": "cod* → cod(g)", "rev-vdW-DF2": [2.07, 2.07, -2.9, 0.9, 3.6], "r²SCAN+rVV10": [2.54, 2.54, -7.9, -3.2, 0.1], "optB88-vdW": [1.95, 1.95, -1.6, 2.0, 4.5], "RPBE": [-0.05, 0.0, 13.0, 13.1, 13.1], "log10_prefactor": 19.2}], "(Cp)*": [{"step": "(Cp)* → cyclo[CCHCHCHCH]* + H*", "rev-vdW-DF2": [0.6, 1.15, 2.8, 4.7, 6.0], "r²SCAN+rVV10": [0.56, 1.15, 2.8, 4.7, 6.0], "optB88-vdW": [0.66, 1.21, 2.1, 4.1, 5.6], "RPBE": [0.68, 1.21, 2.2, 4.2, 5.6], "bonds_at_the_saddle": "C–H 1.57 Å", "log10_prefactor": 14.8}, {"step": "(Cp)* → CHCHCHCHCH*", "rev-vdW-DF2": [0.11, 1.13, 1.6, 3.7, 5.1], "r²SCAN+rVV10": [0.09, 1.17, 1.3, 3.4, 4.8], "optB88-vdW": [0.15, 1.19, 1.0, 3.2, 4.7], "RPBE": [0.19, 1.21, 0.9, 3.0, 4.5], "bonds_at_the_saddle": "C–C 2.02 Å", "log10_prefactor": 13.6}]}, "the_precursor_alone": {"about": "One dose and purge of the precursor on the clean face at 400 °C, in rev-vdW-DF2's simulation.", "gases_given_off_less_taken_up_per_nm2": {"H2(g)": 7.1, "Ir(cod)Cp(g)": -1.4}, "left_on_each_nm2": {"CCHCHC*": 2.6, "CCHCHCHC*": 1.4, "CCH2CH2CCCHCHC*": 0.14}, "one_of_its_routes": "Ir(cod)Cp(g) → Ir(s) + CCHCHCHC* + 2 CCHCHC* + 5 H2(g)", "steps": [{"step": "Ir(cod)Cp(g) → Ir(cod)(Cp)*", "values": "as above"}, {"step": "Ir(cod)(Cp)* → Ir(cyclo[CCHCHCHCH])(cod)* + H*", "values": "as above"}, {"step": "Ir(cyclo[CCHCHCHCH])(cod)* → Ir(cod)* + cyclo[CCHCHCHCH]*", "values": "as above"}, {"step": "Ir(cod)* → Ir(cyclo[CCH2CH2CHCHCH2CH2CH])* + H*", "values": "as above"}, {"step": "Ir(cyclo[CCH2CH2CHCHCH2CH2CH])* → Ir* + cyclo[CCH2CH2CHCHCH2CH2CH]*", "values": "as above"}, {"step": "cyclo[CCH2CH2CHCHCH2CH2CH]* → cyclo[CCH2CH2CHCCH2CH2CH]* + H*", "values": "as above"}, {"step": "cyclo[CCH2CH2CHCCH2CH2CH]* → cyclo[CCH2CH2CHCCHCH2CH]* + H*", "values": "as above"}, {"step": "cyclo[CCH2CH2CHCCHCH2CH]* → cyclo[CCCH2CH2CCHCH2CH]* + H*", "values": "as above"}, {"step": "cyclo[CCCH2CH2CCHCH2CH]* → cyclo[CCCH2CH2CCCH2CH]* + H*", "values": "as above"}, {"step": "cyclo[CCCH2CH2CCCH2CH]* → CCH2CH2CCCH2CHC*", "values": "as above"}, {"step": "CCH2CH2CCCH2CHC* → CCH2CH2CCCHCHC* + H*", "values": "as above"}, {"step": "CCH2CH2CCCHCHC* → CCH2CH2C* + CCHCHC*", "values": "as above"}, {"step": "cyclo[CCHCHCHCH]* → CHCHCHCHC*", "values": "as above"}, {"step": "CHCHCHCHC* → CCHCHCHC* + H*", "values": "as above"}, {"step": "CCH2CH2C* → CCH2CHC* + H*", "values": "as above"}, {"step": "CCH2CHC* → CCHCHC* + H*", "values": "as above"}, {"step": "2 H* → H2*", "times": "5", "values": "as above"}, {"step": "H2* → H2(g)", "times": "5", "values": "as above"}, {"step": "Ir* → Ir(s)", "values": "as above"}]}, "by_thermodynamics": {"about": "Each reactant's most favourable overall reaction by itself or with the film, whatever its rate, among the calculated solids and this network's gases, by rev-vdW-DF2's free energy at 300 °C.", "Ir(cod)Cp": {"reaction": "Ir(cod)Cp(g) → Ir(s) + 35/4 C(s) + 17/4 CH4(g)", "electronic energy, and free energy at 200, 300 and 400 °C with each gas at 1 bar, in eV": {"rev-vdW-DF2": [-5.72, -8.02, -8.45, -8.87], "r²SCAN+rVV10": [-5.9, -8.21, -8.64, -9.05], "optB88-vdW": [-5.9, -8.2, -8.63, -9.05], "RPBE": [-4.98, -7.28, -7.71, -8.12]}, "agreement": "The functionals agree on the sign at 300 °C, where they differ by up to 0.93 eV, or 11% of its mean size."}, "H2O": "none"}, "decomposition_in_the_gas": {"method": "Single points in Gaussian bases in our DFT code, on PBE0-D3(BJ) structures, for the single steps that a search with the learned potential OrbMol-v2 found likeliest. Saddles have transition-state theory's rates, and bonds that break without one a ceiling, from rejoining at every collision. The rates are for 10 Pa of the vapour in 100 Pa of N2, and are forward ones alone, so less is lost where the products rejoin. Surfaces, chains and routes of several steps aren't counted, and can be far faster. Against 5 measured rates of silanes' and aluminium alkyls' eliminations at high pressure, the rates were off by a mean factor of 18.1 in ωB97M-V, 19.8 in PBE0-D3(BJ) and 86.0 in r²SCAN-D4. As free-energy barriers, in ωB97M-V, 8 differences between them of over 0.2 eV (0.68 on average) were 29% off, and 100% had the right sign. So ωB97M-V missed our pass mark (tenfold, with differences under 50% off and 85% right in sign). No transition metal's rate was checked, nor the slowing at low pressure. These rates aren't in the simulation.", "Ir(cod)Cp": {"fastest_at_400_°C": "Ir(cod)Cp → Ir(cyclo[CH2CH2CHCHCH2CHCHCH])Cp + H", "doubts": ["A cyclic diene can pass its hydrogens to the metal and on to another ligand, or lose them as H2, in several steps, which the total lacks."], "log10 of a ceiling on the calculated channels' forward rate per second at 200, 300 and 400 °C": {"ωB97M-V": [-25.0, -17.6, -12.3], "PBE0-D3(BJ)": [-23.2, -16.1, -11.0], "r²SCAN-D4": [-22.3, -15.3, -10.4], "ωB97M(2)": [-25.1, -17.7, -12.4]}}, "H2O": {"fastest_at_400_°C": "H2O → OH + H", "log10 of a ceiling on the calculated channels' forward rate per second at 200, 300 and 400 °C": {"ωB97M-V": [-45.4, -36.0, -29.4], "PBE0-D3(BJ)": [-44.1, -35.0, -28.5], "r²SCAN-D4": [-44.1, -34.9, -28.5], "ωB97M(2)": [-45.7, -36.3, -29.6], "CCSD(T)": [-45.7, -36.3, -29.6]}}}}, "simulated_growth": {"about": "Simulated every 25 °C. Growth is the metal's atoms a nm² in the last cycle, and counts from 0.15. It's unlimited, as in chemical vapour deposition, if it's over 30 or if a dose of the precursor by itself still deposits over a quarter as much after 200 to 1,900 s of it, on the shared steps, which lack any traps or routes that this cycle's add. That deposit may then still be changing, by tenfold or more. What one reactant deposits otherwise is named at about that share, and etching is a net loss of the metal. Such rates assume an endless supply of gas. Self-limited growth needn't be saturated, since the cycle may clear the residues that stop a reactant by itself. A window is where growth is self-limited, the metal's share of the deposit is within 9 at.% of the film's, the precursor doesn't go on depositing with its residues, and no foreign solid is named. One is named only if it's favoured at the end of every dose (in unlimited growth, of the precursor's), among the elements and the incomplete set of compounds, nearly all binary, that were calculated. The face also has to hold over one atom a nm² of each of its foreign elements, even if only in whole ligands, so a solid may be favoured within a window too. Of several, the one that gains most for each of its atoms is named, though another may be more stable. Where the cycles swing, and no solid passes that test in all of them, one that passes it in over half of them is named. All four functionals put every checked deposition from a halide, a carbonyl or RuO4 too far uphill, by about half of its enthalpy's mean size, so a lack of growth, or etching, may be false even where they agree.", "doubt": "The precursor's carbon has no sink in the model's main runs, so any that stays shuts the face, and limits the growth by assumption. A lack of deposition by the precursor alone, or a window's upper end, is therefore no sign that it's stable. In the other limit, if its carbon can also become graphite with no barrier, which may be too easy, the precursor alone first goes on depositing at 450 °C in rev-vdW-DF2. Only bare C atoms and chains become graphite, so any other fragments can jam the face, and delay that by over 100 K. At 475 °C in optB88-vdW the cycles don't settle, but swing, and their mean is given. Such swings need the model's uniform layer, and may not be real.", "rev-vdW-DF2": {"outcomes": {"50 to 75 °C": "no growth of Ir", "100 to 425 °C": "no growth of Ir, with solid C favoured", "450 to 650 °C": "self-limited growth"}, "°C": [100, 150, 200, 250, 300, 350, 400], "Ir in a cycle": [0, 0, 0, 0.0058, 0, 0, 0], "Ir from the precursor alone, with no sink for its carbon": [0, 0, 0, 0.0053, 0.0059, 0, 0], "Ir from the precursor alone, if its residues can form solids, and its carbon graphite, with no barrier": [0, 0, 0, 0.0053, 0.0059, 0, 0], "where_the_layer_swings_from_cycle_to_cycle_so_that_the_last_ones'_mean_is_given": "425 °C", "C left in broken ligands by its first dose": [8.3, 8.4, 8.6, 11, 17, 19, 19], "at_400_°C_where_the_cycles_give_no_growth": {"left_on_each_nm2": {"O*": 7.8, "CCHCHC*": 2.7, "CCHCHCHC*": 1.3, "CCH2CH2CCCHCHC*": 0.12}}}, "r²SCAN+rVV10": {"outcomes": {"50 to 100 °C": "no growth of Ir", "125 to 475 °C": "no growth of Ir, with solid C favoured", "500 to 650 °C": "self-limited growth"}, "°C": [100, 150, 200, 250, 300, 350, 400], "Ir in a cycle": [0, 0, 0, 0, 0, 0, 0], "Ir from the precursor alone, with no sink for its carbon": [0, 0, 0, 0, 0.0072, 0, 0], "Ir from the precursor alone, if its residues can form solids, and its carbon graphite, with no barrier": [0, 0, 0, 0, 0.0072, 0, 0], "where_the_layer_swings_from_cycle_to_cycle_so_that_the_last_ones'_mean_is_given": "475 °C", "C left in broken ligands by its first dose": [8.4, 8.5, 8.6, 11, 19, 20, 20], "at_400_°C_where_the_cycles_give_no_growth": {"left_on_each_nm2": {"O*": 7.8, "CCHCHC*": 2.3, "CCHCHCHC*": 1.5, "CCH2CH2CCCHCHC*": 0.4}}}, "optB88-vdW": {"outcomes": {"50 to 100 °C": "no growth of Ir", "125 to 450 °C": "no growth of Ir, with solid C favoured", "475 to 650 °C": "self-limited growth"}, "°C": [100, 150, 200, 250, 300, 350, 400], "Ir in a cycle": [0, 0, 0, 0, 0, 0, 0], "Ir from the precursor alone, with no sink for its carbon": [0, 0, 0, 0.013, 0, 0, 0], "Ir from the precursor alone, if its residues can form solids, and its carbon graphite, with no barrier": [0, 0, 0, 0.013, 0, 0, 0], "where_the_layer_swings_from_cycle_to_cycle_so_that_the_last_ones'_mean_is_given": "450 to 475 °C", "C left in broken ligands by its first dose": [8.3, 8.3, 8.4, 9.4, 16, 19, 21], "at_400_°C_where_the_cycles_give_no_growth": {"left_on_each_nm2": {"O*": 7.8, "CCHCHC*": 2.1, "CCHCHCHC*": 1.3, "CCH2CH2CCCHCHC*": 0.73}}}, "RPBE": {"outcomes": {"50 to 650 °C": "no growth of Ir"}, "°C": [100, 150, 200, 250, 300, 350, 400], "Ir in a cycle": [0, 0, 0, 0, 0, 0, 0], "Ir from the precursor alone, with no sink for its carbon": [0, 0, 0, 0, 0, 0, 0], "Ir from the precursor alone, if its residues can form solids, and its carbon graphite, with no barrier": [0, 0, 0, 0, 0, 0, 0], "C left in broken ligands by its first dose": [0, 0, 0, 0, 0, 0, 0], "at_400_°C_where_the_cycles_give_no_growth": {"left_on_each_nm2": {"O*": 3.9}, "most_limiting_step": "Ir(cod)(Cp)* → Ir(cyclo[CCHCHCHCH])(cod)* + H*, in the dose and purge of Ir(cod)Cp. Its barrier on the bare face is 0.04 eV. Made ten times faster both ways, it raises the growth a few cycles later from 7.1e-05 to 0.00025, the most of 36 tried that pile up no residue. Over the last 20 of 200 more cycles the mean growth is 0.00025 with that haste, and 7.1e-05 without."}}, "rev-vdW-DF2, if every adsorbate crowds every other": {"50 to 75 °C": "no growth of Ir", "100 to 425 °C": "no growth of Ir, with solid C favoured", "450 to 650 °C": "self-limited growth"}}, "one_simulated_cycle": {"about": "Cycle 4 of rev-vdW-DF2's simulation at 450 °C, on each nm². Only the largest amounts are given.", "doses": [{"dose": "Ir(cod)Cp", "gases_given_off_less_taken_up": {"H2O(g)": 5.6, "H2(g)": 1.7, "Ir(cod)Cp(g)": -1.4, "CO(g)": 0.45, "CO2(g)": 0.063, "C2H2(g)": 0.007}, "left_after_its_purge": {"CCHCHC*": 3.7, "O*": 1.5, "CCHCHCHC*": 0.59}}, {"dose": "H2O", "gases_given_off_less_taken_up": {"H2(g)": 46, "H2O(g)": -42, "CO2(g)": 17, "CO(g)": 0.26, "O2(g)": 0.14}, "left_after_its_purge": {"O*": 7.7}}]}, "simulated_window_up_to_400_°C": {"rev-vdW-DF2": "none", "r²SCAN+rVV10": "none", "optB88-vdW": "none", "RPBE": "none", "agreement": "No functional has one.", "rev-vdW-DF2, if every adsorbate crowds every other": "none", "solids_within_a_cycle": "At 450 °C rev-vdW-DF2 favours solid C after Ir(cod)Cp, by 1.07 eV an atom. The model keeps such atoms on top, for another dose to remove, so a real film may be less pure, or that solid."}}